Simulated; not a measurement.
{"formula": "BaSnF4", "space_group": "Amm2", "property": "elastic stiffness", "method": {"name": "r²SCAN, from the stresses under strains of about 1% with the atoms relaxed, at 0 K", "program": "dft", "known_error": "In our tests of r²SCAN on semiconductors and insulators without moments, the bulk modulus was typically 6% from the measured one (167 crystals), and the shear modulus 4%, mostly too high (57)."}, "notes": ["The constants are the independent ones, in Voigt's notation, with x along a and y in the plane of a and b.", "The first three moduli are a polycrystal's, as Hill's means of Reuss's and Voigt's bounds, and they give the sound speeds and the Debye temperature. The hydrostatic bulk modulus is a single crystal's, in the limit of zero pressure. The minimum conductivity is Cahill's estimate of what vibrations alone would carry in the same solid fully disordered, at high temperature, and isn't the crystal's.", "An elastically stable crystal can still have unstable vibrations.", "The values leave out spin–orbit coupling.", "The remaining notes are on the crystal's structure and ground state.", "The gap of a halide in r²SCAN is typically 25 to 35% too narrow, by our tests."], "caution": "The crystal's structure or ground state is in some doubt; see the notes after the results.", "structure": {"cell": {"a": 5.755, "b": 6.34, "c": 6.282}, "sites": [["Ba", "2a", 0, 0, 0], ["Sn", "2b", 0.5, 0, 0.4591], ["F", "8f", 0.2573, 0.2108, 0.2873]], "relaxed_in": "r²SCAN", "starting_structure": "a calculated one from the Alexandria database"}, "values": {"bulk_modulus_GPa": 43.2, "shear_modulus_GPa": 15.8, "young_modulus_GPa": 42.3, "poisson_ratio": 0.34, "elastically_stable": true, "elastic_constants_GPa": {"C11": 77.4, "C12": 42.1, "C13": 25.8, "C22": 68.3, "C23": 38.0, "C33": 48.3, "C44": 20.7, "C55": 16.3, "C66": 16.4}, "density_g_per_cm3": 4.81, "hydrostatic_bulk_modulus_GPa": 41.3, "bulk_modulus_bounds_GPa": [41.3, 45.1], "shear_modulus_bounds_GPa": [15.1, 16.6], "universal_anisotropy_index": 0.59, "bulk_over_shear_modulus": 2.73, "young_moduli_along_x_y_z_GPa": [51.2, 30.9, 27.0], "linear_compressibilities_along_x_y_z_per_TPa": [6.73, 1.73, 15.7], "longitudinal_sound_speed_km_per_s": 3.65, "transverse_sound_speed_km_per_s": 1.81, "mean_sound_speed_km_per_s": 2.03, "debye_temperature_K": 227, "minimum_lattice_thermal_conductivity_W_per_m_K": 0.57}, "measured": ["Measured on BaSnF4 (tetragonal, P4/nmm): density 5.15 g/cm³ (X-ray density)."], "ground_state": {"method": "r²SCAN", "program": "dft", "energy_above_hull_meV_per_atom": 79, "magnetic_order": "none"}, "notes_on_the_results": {"notes": ["The remaining notes are on the crystal's structure and ground state.", "The crystal lies 79 meV per atom above another structure of this formula, one from the Materials Project in space group P4/nmm."]}, "run_times": {"this_property": ["r²SCAN relaxation in a fixed cell for the elastic constants, 7 runs (6 atoms, 150 k-points): from 15 s (1 step) to 41 s (5 steps) on 4 vCPUs (Intel Xeon), summing to 3.8 min."]}}